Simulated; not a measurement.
{"formula": "EuSc2Se4", "space_group": "Pnma", "property": "Mössbauer parameters", "of": {"nucleus": "151Eu"}, "method": {"name": "r²SCAN", "program": "dft", "known_error": "In our tests its isomer shifts missed 26 measured ones by 1.3 mm/s on average, of a range of 14."}, "notes": ["The parameters are for atoms at rest. Velocities are for the γ ray of 21.54 keV. The coupling is eQVzz, for the ground level's tabulated quadrupole moment Q of +903 mb (Stone, IAEA, INDC(NDS)-0833, 2021).", "The isomer shift is against EuF₃, from the density at the nucleus by a straight line that is fitted to the measured shifts of 26 sites. It spreads the shifts of Eu(II) about half as widely again as they are measured. For Eu(III) it has held only in oxides and a fluoride. Beside Cl and Br, r²SCAN left that ion partly divalent, and its shift 4 mm/s too low. We haven't compared this nucleus's calculated couplings with measured ones.", "Spin–orbit coupling is left out, which can move the gradients at and beside Eu. In our tests it moved some heavy elements' by next to nothing, and Bi's in Bi₂Se₃ by over half.", "The gradients are those of the magnetic state, whose order, uneven filling of the orbitals or slight distortion can give a site a gradient or an asymmetry that the structure's symmetry forbids.", "The remaining notes are on the crystal's structure and ground state.", "r²SCAN can make the volume of a compound of divalent Eu 5% too small.", "r²SCAN puts europium's filled 4f states too high, so the real gap may be much wider than r²SCAN's.", "r²SCAN can choose the wrong magnetic order, or give one to a crystal that really has none."], "caution": "The crystal's structure or ground state is in some doubt; see the notes after the results.", "structure": {"cell": {"a": 12.142, "b": 3.938, "c": 14.238}, "sites": [["Eu", "4c", 0.2385, 0.25, 0.1688], ["Sc", "4c", 0.0565, 0.25, 0.3889], ["Sc", "4c", 0.0834, 0.25, 0.9037], ["Se", "4c", 0.0916, 0.25, 0.5747], ["Se", "4c", 0.2973, 0.25, 0.8366], ["Se", "4c", 0.3749, 0.25, 0.5308], ["Se", "4c", 0.4696, 0.25, 0.2851]], "relaxed_in": "r²SCAN", "starting_structure": "a calculated one from the Materials Project"}, "values": {"sites": {"Eu": {"isomer_shift_mm_per_s": -12.1, "quadrupole_coupling_mm_per_s": 1.36, "Vzz_1e21_V_per_m2": 1.08, "asymmetry": 0.54, "Vzz_axis": "towards a neighbouring Se"}}}, "ground_state": {"method": "r²SCAN", "program": "dft", "energy_above_hull_meV_per_atom": 0, "magnetic_order": "antiferromagnetic", "kind_of_order_is_decided_in_this_method": false}, "notes_on_the_results": {"notes": ["No hyperfine field is given, since in our tests at Eu and Gd its contact part was 3 to 8 times the whole measured field.", "The remaining notes are on the crystal's structure and ground state.", "The magnetic order is undecided, since the lowest states are too close to rank with confidence."]}, "run_times": {"this_property": ["r²SCAN single point with electric field gradients (28 atoms, 56 k-points, spin-polarised): 66 s on 16 vCPUs (AMD EPYC)."]}}